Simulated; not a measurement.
{"formula": "Rb2NiFeS4", "space_group": "Fddd", "property": "magnetic ground state among collinear orders", "method": {"name": "r²SCAN+rVV10", "program": "dft", "known_error": "On insulators without a U in our tests, it told rightly whether a magnet has a net moment or is an antiferromagnet in 124 of 135, missed measured ordered moments by 0.4 μB on average, and gave an order to 9 of 22 that really have none. Its competing phases and elements may have used any of our builds. Put on one zero, their energies agreed within 0.13 meV per atom in nine of ten, but about one magnetic run in fifty ended in another state."}, "notes": ["The moments are spins alone, and a site's is that within a sphere whose radius is about 0.4 of its atom's shortest bond.", "r²SCAN's large moments can open a gap in a chalcogenide or pnictide of Fe, Co or Ni that is really a metal, as FeSe is, though a real gap may also be over twice as wide."], "caution": "Some of these results are doubtful; see the notes after them.", "structure": {"origin_choice": 2, "cell": {"a": 5.457, "b": 12.971, "c": 23.032}, "sites": [["Rb", "16g", 0.125, 0.125, 0.4464], ["Ni", "8a", 0.125, 0.125, 0.125], ["Fe", "8b", 0.125, 0.125, 0.625], ["S", "32h", 0.1264, 0.2811, 0.928]], "relaxed_in": "r²SCAN+rVV10", "starting_structure": "a calculated one from the Alexandria database"}, "values": {"magnetic_order": "ferrimagnetic", "kind_of_order_is_decided_in_this_method": true, "net_moment_μB_per_formula_unit": 2.0, "magnetisation_T": 0.11, "site_moments_μB": {"Ni": -1.13, "Fe": 3.11}, "list_of_orders": [{"order": "the ground state's order (spins opposed in all of the Fe–Ni pairs at 2.73 Å, all at 6.49 Å and none of the Ni–Ni pairs at 6.75 Å)", "energy_meV_per_magnetic_atom": 0}, {"order": "spins opposed in all of the Fe–Ni pairs at 2.73 Å, all at 6.49 Å and half of the Ni–Ni pairs at 6.75 Å", "energy_meV_per_magnetic_atom": 2.2}, {"order": "spins opposed in all of the Fe–Ni pairs at 2.73 Å, all at 6.49 Å and all of the Ni–Ni pairs at 6.75 Å", "energy_meV_per_magnetic_atom": 4.3}]}, "ground_state": {"method": "r²SCAN+rVV10", "program": "dft", "energy_above_hull_meV_per_atom": 54}, "notes_on_the_results": {"notes": ["By their coarse meshes of k-points, the list's energies can be several meV off.", "Spins are opposed in all of the Fe–Ni pairs at 2.73 Å.", "This is the lowest state found from 15 collinear starts. The list's distances and energies, per Ni or Fe atom, are from rougher runs with fewer k-points, on the structure relaxed from parallel spins. Some spins of a parallel start turned over by themselves, so there is no relaxed parallel state to compare with. The list leaves out further states, from +8.4 up."]}}